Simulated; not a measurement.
{"formula": "TiV2Mn3", "space_group": "P4/mmm", "property": "Bader charges", "method": {"name": "r²SCAN, with Bader's analysis of the density", "program": "our DFT code", "known_error": "In our tests on over 100 crystals, our DFT code's and VASP's mean charges of an element differed by 0.01 e in the median, and by about 0.3 e at most, in perchlorates, where our DFT code's match a calculation with all the electrons."}, "notes": ["Sites are numbered by element in the order of the structure's list, and are given only where an element's atoms differ by 0.05 e or more.", "A Bader charge is not an oxidation state: in a salt it's usually smaller, and in an alloy it also counts how the atoms share the space.", "Our own script averages the atoms' charges, and gives any maximum of the density on a bond between two like atoms of a non-metal or metalloid to those atoms.", "Electrons between the atoms, as in an electride, count as an atom's unless the density has a maximum there.", "The remaining notes are on the crystal's structure and ground state.", "r²SCAN can give a metal moments that are too large, or that the real one lacks, and can choose the wrong order.", "r²SCAN's large moments on V made several metals' volumes over 5% too large in our tests."], "values": {"mean_charges_e": {"Ti": 1.1, "V": 0.61, "Mn": -0.77}, "charges_of_unlike_sites_e": {"Mn1": -0.57, "Mn2": -0.88}, "mean_basin_volumes_Å3": {"Ti": 10.6, "V": 11.4, "Mn": 15.5}}, "structure": {"cell": {"a": 2.971, "c": 9.04}, "sites": [["Ti", "1a", 0, 0, 0], ["V", "2g", 0, 0, 0.3336], ["Mn", "1d", 0.5, 0.5, 0.5], ["Mn", "2h", 0.5, 0.5, 0.1772]], "relaxed_in": "r²SCAN", "starting_structure": "a calculated one from the Open Quantum Materials Database"}, "ground_state": {"method": "r²SCAN", "program": "our DFT code", "energy_above_hull_meV_per_atom": 0, "magnetic_order": "ferrimagnetic"}, "run_times": {"this_property": ["Our DFT code, r²SCAN single point with Bader charges (6 atoms, 1,152 k-points, spin-polarised): 59 s on 4 vCPUs (AMD EPYC)."]}}